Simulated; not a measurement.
{"formula": "ErNiSi2", "space_group": "Cmcm", "property": "optical response and colour of a metal", "method": {"name": "r²SCAN", "program": "our DFT code", "known_error": "In our tests on 21 metals, its reflectance near 633 nm missed the measured one by 4 percentage points in the median, but by 19 to 28 in copper, TiN and AuAl₂, and in an earlier test by 38 in VN."}, "notes": ["The spectrum is that of independent particles, without local fields or spin–orbit coupling. The free electrons' damping isn't calculated, but taken as 0.1 eV. The transitions between bands are smeared by 0.1 eV, and their lifetimes, which would smooth peaks and dips, are left out.", "A reflectance is a flat surface's at normal incidence, and the colour is that of its mirror reflection in daylight. They and ε are means over polarisations. The film is free-standing and has that mean ε, and the sunlight is AM1.5G. The sphere is far smaller than the wavelength, and a value for a range is a mean over photon energy. The dip is the lowest clear local minimum from 390 to 750 nm, and its place is only rough.", "The 4f electrons of Er are held in the core, so every transition from or to them is missing.", "The lowest plasmon is taken as the first energy at which ε₁ rises through zero with an ε₂ under 2, or under 5 if that zero is sharp. The strongest peak of energy loss can lie far higher. Over 8 eV ε₁ often grazes zero, so the plasmon can be many eV wide, and another zero could have counted. Its energy hasn't been tested against measurement.", "The remaining notes are on the crystal's structure and ground state.", "Er is calculated as trivalent, with its 4f electrons held in the core, so their moment and levels are left out. Its PAW file is pslibrary's, regenerated with an added f projector that was set by agreement with VASP."], "values": {"unscreened_plasma_energy_of_free_electrons_eV": 4.88, "least_unscreened_plasma_energy_over_polarisations_eV": 3.96, "polarisation_of_plasmon_and_onset": "along c", "lowest_plasmon_eV": 17.42, "interband_onset_eV": null, "reflectance_percent": {"450 nm": 46, "550 nm": 50, "633 nm": 47, "650 nm": 46}, "permittivity_at_633_nm": {"ε1": 5.7, "ε2": 17}, "dip_in_reflectance": {"wavelength_nm": 660, "reflectance_percent": 46}, "interband_ε2": {"0.5 eV": 45, "0.75 eV": 24, "1 eV": 17, "1.25 eV": 15, "1.5 eV": 16, "2 eV": 17, "3 eV": 14, "5 eV": 9.6}, "colour_CIELAB": {"L*": 75, "a*": -2, "b*": 3, "C*": 4}, "sunlight_absorbed_by_an_opaque_piece_percent": 46, "daylight_through_a_10_nm_film_percent": 26, "width_of_hyperbolic_range_eV": 0.0, "absorption_of_a_small_sphere_in_water_um2_per_um3": {"400 to 700 nm": 15, "700 to 1350 nm": 7.7}, "mean_interband_ε2_from_800_to_2500_nm": 21}, "structure": {"cell": {"a": 3.924, "b": 16.383, "c": 3.922}, "sites": [["Er", "4c", 0, 0.1061, 0.25], ["Ni", "4c", 0, 0.3235, 0.25], ["Si", "4c", 0, 0.46, 0.25], ["Si", "4c", 0, 0.7496, 0.25]], "relaxed_in": "r²SCAN", "starting_structure": "a measured one from the Crystallography Open Database"}, "ground_state": {"method": "r²SCAN", "program": "our DFT code", "energy_above_hull_meV_per_atom": 0, "magnetic_order_without_4f_moments": "none"}, "notes_on_the_results": {"notes": ["The free electrons' plasma energy is 4.88 eV (5.2 along a, 4.0 along b and 5.4 along c). The plasmon is given for light polarised along c, where the crystal conducts best. That polarisation's ε₁ first rises through zero at 1.87 eV, but with an ε₂ of 15 that is too damped to count as a plasmon. The lowest zero that is sharp, or has little loss, is the plasmon at 17.42 eV.", "For light polarised along c, the ε₂ of the transitions between bands is already over 1 at 0.3 eV, the lowest energy that is looked at, so no onset is given. A clear window, in which it stays under 1 just above the plasmon, is looked for only where the plasmon lies under 5 eV.", "At 633 nm, depending on the polarisation, it reflects 45% along a, 47% along b and 49% along c, a contrast of 5 points by the unrounded values.", "The absorption of a small sphere of it in water has no strong, clear peak between 0.5 and 5 eV, but rises to 49 μm² per μm³ by 5 eV. The sphere's plasmon needs ε₁ near −3.5 and a small ε₂.", "From 4.17 eV to 5.63 eV, ε₁ is negative for one polarisation and positive for another, and that is the widest of several such stretches. But to count as hyperbolic it has to be larger in size than ε₂ in both, and no such range is 0.05 eV wide. Within that stretch it comes nearest at 5.14 eV, where ε is 1.8 + 9.2i along a, −1.8 + 8.6i along b and −0.30 + 10i along c."]}, "run_times": {"this_property": ["Our DFT code, r²SCAN single point with independent-particle optics (8 atoms, 512 k-points, 59 empty bands): 16 min on 4 vCPUs (AMD EPYC)."]}}